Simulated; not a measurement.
{"formula": "Rb2WBr2Cl4", "space_group": "I4/mmm", "property": "band gap and magnetic moments under pressure", "method": {"name": "r²SCAN+U+rVV10 (U = 3 eV on W), from cells of slightly less and more volume with the shape and atoms relaxed, at 0 K", "program": "dft", "known_error": "In our tests of r²SCAN on nine mostly stiff crystals without moments, the gap's dE/d ln V was on average 1.0 eV from the measured one and its dE/dP 7 meV per GPa, though a soft crystal's error per GPa can be many times that, and those tests say nothing of a magnet's slopes."}, "notes": ["The slopes leave out spin–orbit coupling, which can change them.", "The remaining notes are on the crystal's structure and ground state.", "The magnetic orders were compared without spin–orbit coupling, which is strong on W, and can change which is lowest.", "r²SCAN+U+rVV10 can choose the wrong magnetic order, or give one to a crystal that really has none."], "caution": "The crystal's structure or ground state is in some doubt; see the notes after the results.", "values": {"gap_slope_with_pressure_meV_per_GPa": -75.1, "gap_slope_with_log_volume_eV": 1.33, "least_direct_gap_slope_with_log_volume_eV": 1.33, "log_moment_slope_with_log_volume": 0.07, "hydrostatic_bulk_modulus_GPa": 17.7}, "structure": {"cell": {"a": 7.047, "c": 10.506}, "sites": [["Rb", "4d", 0, 0.5, 0.25], ["W", "2a", 0, 0, 0], ["Br", "4e", 0, 0, 0.2462], ["Cl", "8h", 0.2389, 0.2389, 0]], "relaxed_in": "r²SCAN+U+rVV10 (U = 3 eV on W)", "starting_structure": "a calculated one from the Alexandria database"}, "ground_state": {"method": "r²SCAN+U+rVV10", "program": "dft", "energy_above_hull_meV_per_atom": 0, "band_gap_eV": 1.61, "band_gap_with_spin_orbit_eV": 1.5, "magnetic_order": "antiferromagnetic"}, "notes_on_the_results": {"notes": ["With 2% less and more volume (steps of 0.02 in ln V), and the shape and atoms relaxed, in the same magnetic order, the pressure changes by +0.38 and −0.33 GPa, which is a bulk modulus of 17.7 GPa. Each 1% of volume changes a by 0.32% and c by 0.36%.", "The r²SCAN+U+rVV10 gap changes by −27 meV when squeezed and by +26 meV when stretched, so dE/d ln V is 1.33 eV and dE/dP is −75.1 meV per GPa.", "The gap stays direct, so the least direct gap has nearly the same slope.", "The integral of the spin density's size, which is 0.25 μB per atom, changes by −0.15% when squeezed and by +0.14% when stretched, so d ln m/d ln V is 0.07.", "The remaining notes are on the crystal's structure and ground state.", "The gap in r²SCAN+U+rVV10 may be too narrow, but a U on Mo or W can also open a gap in a crystal that is really a metal."]}, "run_times": {"this_property": ["r²SCAN+U+rVV10 relaxation in a fixed cell, 7 runs (18 atoms, 72 k-points, spin-polarised): from 13 s (1 step) to 37 s (4 steps) on 16 vCPUs (Intel Xeon), summing to 2.5 min.", "r²SCAN+U+rVV10 single point with band energies, 3 runs (18 atoms, 72 k-points, bands at 21 k-points, spin-polarised): 17 to 23 s each on 16 vCPUs (Intel Xeon), summing to 57 s.", "Together these used 55 vCPU-minutes."]}}